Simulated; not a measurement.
{"formula": "Ti5Re4Ga", "space_group": "P4/mmm", "property": "orbital make-up of the electronic states", "method": {"name": "r²SCAN, with Löwdin's projections of the states", "program": "our DFT code", "known_error": "In our tests on 61 crystals, our DFT code and VASP agreed within 0.05 eV on a centre and 1 point on a share nine times in ten, but another choice of orbitals often changes a share by 10 to 60% of itself, and typically moves a centre by 0.1 eV, or by 0.3 for an early metal's d and 0.7 for a metal's p."}, "notes": ["Our DFT code projects the states on free atoms' orbitals, made orthogonal by Löwdin's method, and our own script averages over energy, so counts and shares are approximate.", "A shell's centre is the mean energy of the middle 80% of its filled states, over all its element's atoms, and its marks are the means around their 10% and 90% points. Its count includes its share of the bonds, so a formally empty shell has one too.", "Energies are from the Fermi level, and states are counted down to −12 eV, or −17 for Ti 3d, Ga 4s and Ga 4p. A shell may have gaps between its marks, so its centre is a mean and needn't be a level. Weight in a distant band can pull a mark far out, and the centre too.", "Densities of states are of both spins, and are converged to about 5%, except beside narrow peaks and in dips. Those at the Fermi level are averaged over about 0.1 eV, so beside a steep edge they take in its tail.", "The rest of the states lies in shells that aren't named, such as most elements' outer s, or in no orbital, as between the atoms. Most metals' empty p shells aren't projected on, so their neighbours' counts and shares take in part of that weight.", "These states are calculated without spin–orbit coupling, which would split Re 5d."], "structure": {"cell": {"a": 3.144, "c": 15.292}, "sites": [["Ti", "1a", 0, 0, 0], ["Ti", "2g", 0, 0, 0.2005], ["Ti", "2g", 0, 0, 0.3952], ["Re", "2h", 0.5, 0.5, 0.1009], ["Re", "2h", 0.5, 0.5, 0.3043], ["Ga", "1d", 0.5, 0.5, 0.5]], "relaxed_in": "r²SCAN", "starting_structure": "a calculated one from the Alexandria database"}, "values": {"filled_shells": {"Ti 3d": {"electrons_per_atom": 2.9, "centre_eV": -1.87, "lower_mark_eV": -4.0, "upper_mark_eV": -0.4}, "Re 5d": {"electrons_per_atom": 6.1, "centre_eV": -2.1, "lower_mark_eV": -3.9, "upper_mark_eV": -0.6}, "Ga 4s": {"electrons_per_atom": 1.2, "centre_eV": -6.91, "lower_mark_eV": -9.0, "upper_mark_eV": -3.3}, "Ga 4p": {"electrons_per_atom": 2.5, "centre_eV": -2.84, "lower_mark_eV": -6.4, "upper_mark_eV": -0.7}}, "states_at_the_fermi_level_per_eV_per_atom": 0.63, "mean_states_per_eV_per_atom_in_ranges_from_the_fermi_level": {"−1.5 to 0 eV": 1.14, "−0.3 to 0 eV": 0.73, "0 to 0.3 eV": 0.57, "0 to 1.5 eV": 0.45}, "shares_at_the_fermi_level_percent": {"Ti 3d": 43, "Re 5d": 36, "Ga 4p": 4, "the rest": 17}, "states_at_the_fermi_level_per_eV_per_atom_of_its_element": {"Ti 3d": 0.54, "Re 5d": 0.57, "Ga 4s": 0.014, "Ga 4p": 0.25}}, "ground_state": {"method": "r²SCAN", "program": "our DFT code", "energy_above_hull_meV_per_atom": 24, "magnetic_order": "none"}, "notes_on_the_results": {"notes": ["Within 1.5 eV of the Fermi level the density of states, per eV and atom and averaged over about 0.1 eV, is highest (1.42) at −0.60 eV. Within 1.5 eV of the Fermi level it is lowest (0.14) at +0.60 eV."]}, "run_times": {"this_property": ["Our DFT code, r²SCAN single point with density of states (10 atoms, 363 k-points, 2,205-point k-mesh for the density of states): 22 s on 16 vCPUs (Intel Xeon)."]}}